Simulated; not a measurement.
{"formula": "Y3CuAl2", "space_group": "P4/mmm", "property": "relaxed structure and formation energy", "method": {"name": "r²SCAN", "program": "dft", "known_error": "On alloys and other crystals with few anions or none in our tests, it missed measured formation enthalpies by 0.05 eV per atom and volumes by 1.5% on average. Its competing phases and elements may have used any of our builds. Put on one zero, their energies agreed within 0.13 meV per atom in nine of ten, but about one magnetic run in fifty ended in another state."}, "notes": ["A learned potential took the relaxation's first steps, and DFT finished it. No distortion of lower symmetry was looked for, except any that an order of spins or orbitals brings, so the crystal may be unstable against one.", "The hull is built from a list of measured and predicted phases of these elements, in the same method. Most of those were relaxed by a learned potential and then loosely by DFT, which in a few left the potential's cell as it was.", "In our tests the cohesive energies of 22 transition metals missed by 0.4 eV per atom on average, and a compound carries its elements' errors in proportion.", "The states at the Fermi level are averaged over about 0.1 eV.", "A label such as Y1 counts that element's sites, in the structure's order.", "The formation energy is relative to hcp Y (ferromagnetic in r²SCAN, unlike the real metal; the moments lower that metal by about 40 meV per Y atom), fcc Cu and fcc Al.", "Our list of phases has no other structure of this formula, so none was compared."], "structure": {"cell": {"a": 3.465, "c": 11.323}, "sites": [["Y", "1a", 0, 0, 0], ["Y", "2g", 0, 0, 0.347], ["Cu", "1d", 0.5, 0.5, 0.5], ["Al", "2h", 0.5, 0.5, 0.1746]], "relaxed_in": "r²SCAN", "before_relaxation": {"source": "a calculated one from the Alexandria database", "space_group": "P4/mmm", "cell": {"a": 3.447, "c": 11.512}, "sites": [["Y", "1a", 0, 0, 0], ["Y", "2g", 0, 0, 0.3466], ["Cu", "1d", 0.5, 0.5, 0.5], ["Al", "2h", 0.5, 0.5, 0.1746]]}}, "values": {"formation_energy_eV_per_atom": -0.364, "energy_above_hull_meV_per_atom": 46, "cohesive_energy_eV_per_atom": 4.27, "band_gap_eV": 0.0, "states_at_fermi_level_per_eV_per_atom": 0.57, "unenhanced_sommerfeld_coefficient_mJ_per_K2_per_mol_of_atoms": 1.35, "density_g_per_cm3": 4.69, "volume_Å3_per_atom": 22.65, "magnetic_order": "none", "dimensions_of_bonding": 3, "is_polar": false, "nearest_neighbours_Å": {"Y–Cu": 3.0, "Y–Al": 3.13}, "neighbours": {"Y1": "8 Al at 3.15 Å and 4 Y at 3.46 Å", "Y2": "4 Cu at 3.00 Å, 4 Al at 3.13 Å and 5 Y at 3.46 Å", "Cu": "8 Y at 3.00 Å and 4 Cu at 3.46 Å", "Al": "8 Y (4 at 3.13 and 4 at 3.15 Å)"}, "shortest_distances_of_other_pairs_Å": {"Al–Al": 3.46, "Cu–Al": 3.68}, "lowest_mixture_of_other_formulas": [{"formula": "Y3Al2", "space_group": "I4/mcm", "share_of_atoms": 0.556, "formation_energy_eV_per_atom": -0.4, "structure_is_by_analogy": true}, {"formula": "YCuAl", "space_group": "P-62m", "share_of_atoms": 0.333, "formation_energy_eV_per_atom": -0.483, "structure_is_from": "the Materials Project"}, {"formula": "YCu", "space_group": "Pnma", "share_of_atoms": 0.111, "formation_energy_eV_per_atom": -0.242, "structure_is_from": "the Materials Project"}], "energy_above_that_mixture_meV_per_atom": 46}, "notes_on_the_results": {"notes": ["The relaxed crystal is itself among the listed phases, one from Alexandria.", "No lower state came from starting with parallel or opposed spins."]}, "run_times": {"relaxation_and_ground_state": ["The learned potential PET-MAD, first guess at the structure, which DFT may not use (6 atoms): 19 s on 4 vCPUs (AMD EPYC).", "r²SCAN single point, 12 runs: from 6 s (6 atoms, 256 k-points, light settings) to 19 s (12 atoms, 128 k-points, spin-polarised, light settings) on 4 vCPUs (AMD EPYC), summing to 2.3 min.", "r²SCAN relaxation (6 atoms, 288 k-points, 5 steps): 17 s on 4 vCPUs (AMD EPYC).", "r²SCAN relaxation (6 atoms, 588 k-points, 4 steps): 8 s on 16 vCPUs (AMD EPYC).", "r²SCAN single point with band energies (6 atoms, 324 k-points, bands at 175 k-points): 12 s on 4 vCPUs (AMD EPYC).", "Together these used 15 vCPU-minutes."]}}